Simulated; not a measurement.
{"formula": "Sr2(VO)3(SeO3)5", "space_group": "Pnma", "property": "relaxed structure and ground state", "method": {"name": "LDA", "program": "dft", "in_general": "The crystal is relaxed with density functional theory in a plane-wave PAW code, using LDA, the local density approximation, with spin. DFT starts from a learned potential's guess (PET-MAD or PET-OMat) where that lies near the starting structure, and from the starting structure too where the guess goes far. A few collinear magnetic orders are tried wherever a moment survives, and the relaxation keeps the starting symmetry unless such an order lowers it. All this is at 0 K, for perfectly ordered crystals, without zero-point energy, spin–orbit coupling, a Hubbard U or long-range dispersion forces.", "caveats": ["Its PAW files were made for PBE, and in tests two programs' LDA formation energies typically differed by 0.01 eV per atom, and by 0.02 in oxides."]}, "values": {"volume_Å3_per_atom": 13.33, "density_g_per_cm3": 4.5, "formation_energy_eV_per_atom": -1.943, "band_gap_eV": 0.81, "least_direct_gap_eV": 0.81, "magnetic_order": "antiferromagnetic", "net_spin_moment_μB_per_formula_unit": 0.0, "largest_atomic_spin_moment_μB": 0.62}, "structure": {"cell": {"a": 16.032, "b": 10.468, "c": 8.895}, "sites": [["Sr", "4c", 0.1903, 0.25, 0.095], ["Sr", "4c", 0.2744, 0.25, 0.6426], ["V", "4c", 0.473, 0.25, 0.5178], ["V", "8d", 0.1579, 0.5063, 0.4617], ["Se", "4c", 0.0523, 0.25, 0.5939], ["Se", "8d", 0.0457, 0.0159, 0.1792], ["Se", "8d", 0.1785, 0.5235, 0.8185], ["O", "4c", 0.0349, 0.25, 0.7775], ["O", "4c", 0.43, 0.25, 0.3534], ["O", "8d", 0.0568, 0.1134, 0.0216], ["O", "8d", 0.0785, 0.599, 0.436], ["O", "8d", 0.0973, 0.616, 0.1102], ["O", "8d", 0.1238, 0.0903, 0.2753], ["O", "8d", 0.1265, 0.1257, 0.5987], ["O", "8d", 0.2113, 0.5724, 0.6411], ["O", "8d", 0.2409, 0.6211, 0.9179], ["O", "8d", 0.2454, 0.1055, 0.8585]], "relaxed_in": "LDA", "starting_structure": "a measured one from the Crystallography Open Database", "before_relaxation": {"space_group": "Pnma", "cell": {"a": 16.921, "b": 10.644, "c": 9.059}, "sites": [["Sr", "4c", 0.191, 0.25, 0.1143], ["Sr", "4c", 0.2824, 0.25, 0.6449], ["V", "4c", 0.4794, 0.25, 0.5207], ["V", "8d", 0.1593, 0.5076, 0.4694], ["Se", "4c", 0.0628, 0.25, 0.6036], ["Se", "8d", 0.0471, 0.0187, 0.1825], ["Se", "8d", 0.1854, 0.5195, 0.8214], ["O", "4c", 0.044, 0.25, 0.7813], ["O", "4c", 0.4323, 0.25, 0.368], ["O", "8d", 0.0604, 0.1154, 0.0331], ["O", "8d", 0.0889, 0.6065, 0.4646], ["O", "8d", 0.0898, 0.6157, 0.1191], ["O", "8d", 0.1215, 0.0827, 0.2831], ["O", "8d", 0.1302, 0.1305, 0.6005], ["O", "8d", 0.2172, 0.5653, 0.6505], ["O", "8d", 0.2394, 0.6199, 0.9219], ["O", "8d", 0.2482, 0.1059, 0.8604]]}}, "measured": ["The calculation began from the structure of COD 4317369 (Zhang et al., Inorganic Chemistry, 2010, doi:10.1021/ic1020737)."], "notes_on_the_results": {"notes": ["Relaxed Sr₂(VO)₃(SeO₃)₅: space group Pnma, 112 atoms in the primitive cell, 13.33 Å³ per atom, 4.50 g/cm³", "Neighbours: Sr1 has 8 O at 2.47 to 2.74 Å [distorted SrO₈ cube; 2 more O at 3.36 Å]. Sr2 has 8 O at 2.42 to 2.73 Å [distorted SrO₈ cube]. V1 and V2 have 6 O (1 at 1.62 and 5 at 1.91 to 2.14 Å) [VO₆ octahedron, uneven bonds, angles 70 to 108°]. Se1, Se2 and Se3 have 3 O at 1.66 to 1.76 Å [SeO₃ trigonal pyramid]. O1 has 1 Se at 1.66 Å and 1 V at 2.07 Å (Se–O–V 161°). O2 and O4 have 1 V at 1.62 Å. O3, O5, O6, O7 and O8 have 1 Se at 1.70 to 1.76 Å, 1 V at 1.91 to 2.02 Å (Se–O–V 112 to 134°) and 1 Sr at 2.47 to 2.73 Å. O9 has 1 Se at 1.68 Å, 1 V at 2.14 Å (Se–O–V 100°) and 1 Sr at 2.42 Å. O10 has 1 Se at 1.76 Å, 1 V at 2.08 Å (Se–O–V 99°) and 2 Sr at 2.49 and 2.74 Å. The shortest Sr–V distance is 3.37 Å.", "Formation energy: −1.943 eV per atom, from fcc Sr (space group Fm-3m), bcc V (space group Im-3m), trigonal Se (space group P3_121) and O₂ molecules.", "Magnetism: antiferromagnetic, with no net moment. Spins are opposed in all of the V2–V2 pairs at 5.11 Å and in half of the V1–V2 pairs at 5.15 Å. The moments within atomic spheres, whose radii are about 0.4 of each atom's shortest bond and so grow with it, are V1 ±0.61, V2 ±0.62, O2 ±0.06, O4 ±0.06 μB. A doubled cell would be over our limit of 160 atoms, so spins that are one cell apart were parallel in every start.", "This is the lowest state found from 47 collinear starts. On the structure relaxed from parallel spins, rougher runs with fewer k-points give the states these energies in meV per V, by the share of pairs that are opposed: this order (all of V2–V2 at 5.11 Å, half of V1–V2 at 5.15 Å and all of V2–V2 at 5.37 Å), −7.8; half of V2–V2 at 5.11 Å, half of V1–V2 at 5.15 Å and all of V2–V2 at 5.37 Å, −7.5; half of V2–V2 at 5.11 Å, 3/4 of V1–V2 at 5.15 Å and half of V2–V2 at 5.37 Å, −7.3; parallel, 0. With the full k-points, and relaxed only where that promised a gain, this state lies 7.8 meV per V below parallel spins. Relaxing this order promised next to no gain, so its structure is the one to which the parallel start relaxed. The list leaves out further states, from −6.8 up.", "Band gap (LDA): 0.81 eV, direct, at the zone-boundary point k = (0, 0.5, 0.5). The conduction bands are as low at the zone-boundary point k = (0, 0.5, 0), to within 0.01 eV. Here k is in the reciprocal axes of the conventional cell."]}, "run_times": {"this_calculation": ["The learned potential PET-OMat, first guess at the structure, which DFT may not use (112 atoms): 34 s on 4 vCPUs (AMD EPYC).", "LDA single point, 52 runs (112 atoms): from 23 s (12 k-points, light settings) to 4.2 min (36 k-points, spin-polarised) on 16 vCPUs, summing to 81 min.", "LDA relaxation (112 atoms, 18 k-points, spin-polarised, 10 steps): 3.1 min on 16 vCPUs (AMD EPYC).", "LDA single point with band energies, 2 runs (112 atoms, 36 k-points, spin-polarised): 21 min (bands at 82 k-points) and 23 min (bands at 73 k-points) on 16 vCPUs (Intel Xeon).", "Together these used 34 vCPU-hours."]}}